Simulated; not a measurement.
{"material": "amorphous Si₆₃B₁₉P₁₀La₈ oxide", "nominal_atomic_percent": {"B": 6.52, "La": 2.74, "O": 65.69, "P": 3.43, "Si": 21.61}, "how_its_cells_were_made": "The learned potential PET-MAD-S 1.6 cooled 6 melts of about 98 atoms (starting temperature 4000 to 4400 K) at 110 to 120 K/ps, with its pressure corrected to DFT's, to 45% of their starting temperature, and then to 300 K in a few ps. VASP, in r²SCAN+rVV10 without spin, then relaxed each glass's atoms and volume at 0 K. Springs kept the hot anions from pairing. So fast a quench leaves more disorder than a real glass has, and the composition may really crystallise or unmix.", "caution": "Some of these results are doubtful; see the notes after them.", "cell": "Number 1 of 6. One cell's values scatter about the glass's.", "atoms_in_the_cell": {"B": 6, "La": 3, "O": 63, "P": 3, "Si": 21}, "structure": {"method": "A learned potential's quench, last relaxed in r²SCAN+rVV10 by our DFT code.", "cubic_cell_side_angstrom": 11.327, "positions_angstrom": {"B": [[6.14, 6.97, 0.89], [8.55, 7.27, 1.36], [10.75, 4.38, 9.61], [8.68, 5.18, 4.92], [3.79, 6.11, 3.85], [2.22, 9.38, 1.03]], "La": [[10.92, 10.37, 5.09], [4.32, 10.1, 9.29], [6.29, 3.79, 7.11]], "O": [[2.07, 10.71, 4.41], [3.13, 0.57, 6.41], [2.55, 5.75, 4.3], [9.57, 3.51, 9.61], [8.6, 2.38, 3.03], [5.98, 2.94, 3.24], [0.47, 0.62, 6.3], [7.94, 1.38, 9.81], [10.29, 5.78, 9.54], [6.82, 0.43, 3.22], [0.11, 10.15, 9.37], [7.3, 2.0, 5.31], [8.49, 2.36, 7.46], [3.31, 2.97, 3.34], [2.0, 4.37, 1.45], [1.75, 7.92, 5.69], [3.84, 7.15, 6.97], [9.44, 7.44, 2.42], [1.68, 0.88, 8.57], [10.4, 0.68, 3.47], [4.7, 5.19, 3.47], [9.0, 7.17, 0.09], [3.92, 2.71, 0.79], [10.98, 8.94, 7.18], [1.34, 6.51, 0.13], [2.38, 8.87, 11.07], [4.93, 7.5, 1.25], [4.75, 3.55, 5.54], [11.0, 5.5, 1.76], [3.19, 6.91, 9.58], [5.6, 0.91, 10.9], [3.05, 0.4, 11.15], [5.33, 5.79, 8.59], [11.05, 3.15, 3.09], [6.21, 6.25, 11.07], [1.84, 2.88, 6.75], [5.7, 8.31, 9.45], [1.72, 1.67, 1.71], [0.09, 6.8, 4.11], [5.88, 0.13, 8.5], [0.92, 5.4, 6.27], [0.45, 0.87, 10.87], [2.66, 9.31, 7.92], [9.73, 8.34, 9.27], [9.32, 5.27, 3.82], [7.22, 7.23, 1.69], [1.33, 10.38, 1.24], [0.19, 4.16, 10.84], [4.52, 0.2, 4.45], [3.88, 9.55, 5.72], [10.32, 1.1, 8.72], [0.8, 7.8, 9.17], [4.12, 7.43, 3.8], [7.79, 6.59, 9.07], [9.03, 0.02, 6.01], [5.43, 9.51, 2.94], [5.85, 2.75, 8.98], [8.0, 5.13, 5.94], [4.54, 0.38, 1.88], [2.87, 4.88, 7.96], [2.97, 8.95, 2.06], [0.3, 4.1, 8.47], [9.83, 2.46, 5.19]], "P": [[3.3, 10.92, 5.2], [10.11, 2.16, 3.63], [11.07, 8.82, 8.65]], "Si": [[5.36, 11.11, 3.1], [9.12, 2.13, 8.99], [6.35, 1.32, 9.47], [3.76, 6.17, 8.27], [1.9, 7.49, 10.34], [6.25, 6.82, 9.55], [4.66, 3.62, 3.96], [4.4, 8.34, 2.52], [7.18, 1.95, 3.67], [1.43, 4.31, 7.39], [1.33, 6.44, 5.12], [10.38, 6.25, 3.0], [4.34, 1.19, 0.5], [1.72, 1.29, 6.97], [1.58, 0.53, 0.61], [2.97, 8.48, 6.62], [9.2, 6.86, 9.84], [0.31, 0.45, 9.33], [0.77, 5.07, 0.66], [2.68, 2.98, 1.86], [8.74, 1.56, 6.05]]}}, "density": {"method": "The volume that VASP's r²SCAN+rVV10 gave after the learned potential's quench.", "known_error": "It was 4% from the measured density (root mean square) in 45 oxide glasses and dense films.", "g_per_cm3": 2.48}, "thermal_conductivity": {"method": "Calculated by the harmonic theory of Allen and Feldman, in r²SCAN+rVV10 without spin, by our plane-wave PAW DFT code. That relaxed the cell's atoms again at its volume, to 0.003 eV/Å, and found its force constants by perturbation theory, at 500 eV and Γ. They were interpolated to 4×4×4 wavevectors, with the long-ranged forces of the Born charges. A mode's diffusivity sums its couplings to the others by the heat flux, and we gave that sum's delta function a Gaussian's standard deviation of 1.6 meV, which is four spacings of the lower half of the modes. The modes have Bose–Einstein statistics, and the structure is frozen at every temperature. Anharmonicity, the long free paths of sound waves, any electrons' heat and a film's interfaces are left out.", "known_error": "It usually reads low, and it failed its check on films. For about 55 bulk oxide glasses at room temperature, it gave a median 0.8 of the measured value, and 0.65 to 1.1 for eight in ten. About a quarter of those were measured as diffusivities, which we multiplied by our own heat capacities. For 19 oxide and nitride films the median was 0.8 too, but that range was 0.5 to 1.6, and it predicted the changes between one laboratory's films no better than assuming none. In–Zn and In–Ga–Zn oxides read 0.45 to 0.75, and no oxide of Hf or Zr could be checked. Other temperatures are nearly unchecked, and the cold values can be much lower still, as Si₃N₄'s was at 100 K.", "at_300_k_w_per_m_k": 0.72, "along_x_y_and_z_at_300_k_w_per_m_k": [0.754, 0.723, 0.683], "by_temperature_w_per_m_k": {"100 K": 0.379, "150 K": 0.508, "200 K": 0.6, "250 K": 0.668, "300 K": 0.72, "400 K": 0.792, "500 K": 0.838, "600 K": 0.868}}, "dielectric_response": {"method": "Perturbation theory in r²SCAN+rVV10 by our DFT code, on a shifted 2×2×2 mesh, with the ions' part from the harmonic modes at Γ. One soft mode can dominate that part in a cell.", "known_error": "These weren't themselves checked against measurements. In 356 oxide cells both constants were a median 2% above those of a method in VASP, whose static constant erred by about 25% against measured oxides. That one was 1.6 to 1.8 times too high for five of nine films with much La or Zr, and only 0.4 to 0.6 of the four highest measured constants, those of Nb₂O₅, SrTa₂O₆, LaLuO₃ and a bismuth borate.", "electronic_dielectric_constant": 2.25, "static_dielectric_constant": 4.63, "mean_born_charges_e": {"B": 2.25, "La": 3.68, "O": -1.63, "P": 3.36, "Si": 3.24}}, "notes_on_the_results": {"caution": ["In this cell, as last relaxed in r²SCAN+rVV10 by our DFT code, boron has only two neighbours within 2 Å at 1 of 6 sites. The learned potential's fast quench often leaves such atoms, which a real glass needn't have. In r²SCAN+rVV10, cells with them typically have a harmonic mode at 1,800 to 2,100 cm⁻¹, which cells without them lack."]}, "run_times": ["r²SCAN+rVV10 relaxation, perturbation theory with a field and Allen–Feldman sums in our DFT code (96 atoms): 406 s on 16 vCPUs (AMD EPYC)."]}